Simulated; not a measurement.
{"formula": "AuIn5Te8", "space_group": "P-42m", "property": "Mössbauer parameters", "of": {"nucleus": "197Au"}, "method": {"name": "r²SCAN+rVV10", "program": "dft", "known_error": "Those of linear gold(I) were 11 to 38% too small, and those of square-planar gold(III) up to 1.9 mm/s off, most of all where the measured one is near zero."}, "notes": ["Spin–orbit coupling is left out, which can move the gradients at and beside Au, In and Te. In our tests it moved some heavy elements' by next to nothing, and Bi's in Bi₂Se₃ by over half.", "The remaining notes are on the crystal's structure and ground state.", "Without spin–orbit coupling, a narrow gap in r²SCAN+rVV10 of a compound of Sb, Te, Hg or Tl can be too wide as well as too narrow.", "With spin–orbit coupling a gap in r²SCAN+rVV10 is usually too narrow, so it needn't be nearer the real one than the gap without."], "values": {"sites": {"Au": {"isomer_shift_mm_per_s": null, "quadrupole_splitting_mm_per_s": 0.09, "Vzz_1e21_V_per_m2": 0.89, "asymmetry": 0, "Vzz_axis": "along c"}}}, "structure": {"cell": {"a": 6.218, "c": 12.54}, "sites": [["Au", "1a", 0, 0, 0], ["In", "1b", 0.5, 0.5, 0.5], ["In", "4m", 0, 0.5, 0.2425], ["Te", "4n", 0.2228, 0.2228, 0.387], ["Te", "4n", 0.271, 0.271, 0.8918]], "relaxed_in": "r²SCAN+rVV10", "starting_structure": "a guess, made by putting other elements into another crystal's structure, and relaxing or resizing it with learned potentials"}, "ground_state": {"method": "r²SCAN+rVV10", "program": "dft", "energy_above_hull_meV_per_atom": 4, "magnetic_order": "none"}, "notes_on_the_results": {"notes": ["The parameters are for atoms at rest. Velocities are for the γ ray of 77.3 keV. The splitting has the sign of eQVzz, for the ground level's tabulated quadrupole moment Q of +547 mb (Stone, IAEA, INDC(NDS)-0833, 2021).", "At Au the isomer shift comes out as −0.81 mm/s.", "By Löwdin's projections in the DFT code, Au's d orbitals hold 9.79 electrons, and dxy + dx²−y² − (dxz + dyz)/2 − dz² is −0.04, with z along the axis of Vzz. These counts move charge from anions to cations, so they compare only between sites with like neighbours, and to about 0.03 electron. A positive imbalance makes Vzz more positive, but uneven p orbitals, which aren't counted, often outweigh it.", "The isomer shift is against a source in Pt, from the density at the nucleus by a straight line that is fitted to the measured shifts of 12 sites. It misses those by nearly a fifth of their range, so the shift isn't given as a value."]}, "run_times": {"this_property": ["r²SCAN+rVV10 single point with electric field gradients (14 atoms, 72 k-points): 44 s on 4 vCPUs (Intel Xeon).", "r²SCAN+rVV10 single point (14 atoms, 72 k-points): 55 s on 4 vCPUs (AMD EPYC).", "Together these used 6.6 vCPU-minutes."]}}